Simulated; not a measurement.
{"formula": "Sc2O3", "space_group": "Ia-3", "property": "a dopant's or impurity's charge states, levels and formation energy", "of": {"defect": "Al on Sc's site", "site": ["Sc", "8a", 0, 0, 0]}, "series": ["Guests on Sc's site in Sc2O3 (Ia-3)", "Al on Sc's site in different crystals"], "results": {"r²SCAN": {"method": {"name": "r²SCAN supercell at one k-point, searched from several starting structures in PBEsol, corrected for its size, and set against HSE06's band edges, with the energies of the states that are stable or nearly so from a larger supercell of 160 atoms", "program": "VASP 6.6.1 for the supercells and the alignment of the band edges, and our DFT code for the host's permittivities, gap in HSE06 and competing phases, with our own scripts for the search, the relaxations and the size correction", "known_error": "As it's run here, against 16 measured levels of s and p elements on a site (12 in Si or Ge), this method was 0.09 eV off on average, or 7% of the gap (34% at worst), where guessing mid-gap is 31% off. That passed our mark. It gave no value for 2 more. The tests of the method as it's run here weren't blind: the calculation, and our rules for which values count, were refined after results on those cases had been seen, though nothing was fitted to them. Localised holes have come out as much as 0.8 eV too deep, which for Zn in Ga₂O₃ was 108% of the measured depth. Formation energies were checked only for 8 interstitial 3d metals in Si, and were 0.43 eV (16%) from measured ones on average, and mostly too low.", "formation_energies": "They are VASP's, all raised by 0.18 eV, which is our DFT code's difference from it on single points at a charge of 0, each with its own elements. That is because VASP's PAW files here are lighter."}, "values": {"host_band_gap_in_HSE06_eV": 5.69, "stable_charges": [2, 1, 0], "transition_levels": [{"charges": "+2/+1", "above_valence_band_eV": null, "below_conduction_band_eV": null}, {"charges": "+1/0", "rests_on": "the carrier's orbital in the distorted cell without it, which avoids self-interaction", "above_valence_band_eV": 0.67, "below_conduction_band_eV": 5.02, "kind": "hole localised at the defect"}], "formation_energy_with_fermi_level_at_valence_band_top_eV": {"+2": -0.28, "+1": -0.03, "0": 0.64}, "formation_energy_with_fermi_level_in_mid_gap_eV": 0.64, "growth_for_these_energies": {"favours_the_defect": "most", "chemical_potentials_from_elements_at_0_K_eV": {"Al": -6.63, "Sc": -8.01}, "in_equilibrium_with": ["solid Sc₃AlO₆ from Alexandria"]}, "unpaired_electrons": {"+2": 0, "+1": 1, "0": 0}, "capture_of_a_carrier": {"charge_before": 1, "captures": "electron", "zero_phonon_line_eV": 5.03, "relaxation_energy_eV": 1.14, "mean_phonon_energy_meV": 60, "huang_rhys_factor": 18.8, "classical_barrier_to_nonradiative_capture_eV": 3.33, "emission_peak_if_radiative_eV": 3.89, "emission_width_at_300_K_eV": 0.68}, "further_charges_may_be_stable": true}, "bader_charges": {"method": "Bader's partition of r²SCAN's density in our DFT code, on VASP's structures and spins, in units of e. They are usually much smaller than formal charges.", "by_the_cell's_charge": {"+2": {"guest": 2.59, "atom_that_it_replaces": 2.1, "nearest_neighbours": [{"element": "O", "count": 5, "mean_charge": -1.48, "in_the_perfect_crystal": -1.4}]}, "0": {"guest": 2.59, "atom_that_it_replaces": 2.1, "nearest_neighbours": [{"element": "O", "count": 6, "mean_charge": -1.48, "in_the_perfect_crystal": -1.4}]}}}, "second_code": {"method": "Our DFT code repeated the stable states in r²SCAN as single points on VASP's structures and spins, with its own PAW files and its own energies of the elements. It then searched each for a lower electronic state, with the spin free and the atoms held. The structures, the band edges, any change in a larger supercell and any hydrogen-like estimate are taken from the first calculation, so those aren't checked. For a localised carrier only the closed shell at its structure was repeated, since its energy is taken from that.", "levels_above_valence_band": {"(+1/0)": {"VASP_eV": 0.67, "dft_eV": 0.67, "difference_as_percent_of_the_gap": 0.0}}, "formation_energy_from_the_elements_in_mid_gap": {"VASP_eV": 1.84, "dft_eV": 2.02, "difference_as_percent": 9.8}, "search_by_charge": {"+2": "It found no state more than 0.05 eV lower.", "0": "It found no state more than 0.05 eV lower."}}}, "HSE06": {"method": {"name": "HSE06 supercell at one k-point, with the atoms relaxed from where r²SCAN left them after a search in PBEsol, and corrected for its size, with r²SCAN's changes of energy in a larger supercell of 160 atoms", "program": "Our DFT code, after the semilocal runs in VASP 6.6.1, with our own scripts for the search, the relaxations and the size correction", "known_error": "As it's run here, against 18 measured levels of s and p elements on a site (13 in Si or Ge), this method was 0.08 eV off on average, or 9% of the gap (36% at worst), and mostly too high, where guessing mid-gap is 32% off. That passed our mark. The tests of the method as it's run here weren't blind: the calculation, and our rules for which values count, were refined after results on those cases had been seen, though nothing was fitted to them. It usually binds a localised hole less deeply than the study in r²SCAN does."}, "values": {"host_band_gap_eV": 5.71, "stable_charges": [2, 0], "transition_levels": [{"charges": "+2/0", "above_valence_band_eV": 0.67, "below_conduction_band_eV": 5.05}], "further_charges_may_be_stable": true}}, "DD-RSH-CAM": {"method": {"name": "DD-RSH-CAM supercell at one k-point, with the atoms relaxed from where r²SCAN left them after a search in PBEsol, and corrected for its size, with r²SCAN's changes of energy in a larger supercell of 160 atoms", "program": "Our DFT code, after the semilocal runs in VASP 6.6.1, with our own scripts for the search, the relaxations and the size correction", "known_error": "As it's run here, against 16 measured levels of s and p elements on a site (13 in Si or Ge), this method was 0.10 eV off on average, or 10% of the gap (42% at worst), and mostly too high, where guessing mid-gap is 31% off. That passed our mark. It gave no value for 2 more. The tests of the method as it's run here weren't blind: the calculation, and our rules for which values count, were refined after results on those cases had been seen, though nothing was fitted to them. Localised holes have come out over 1 eV too deep, which for Li in MgO is over 150% of the measured depth."}, "values": {"host_band_gap_eV": 7.28, "stable_charges": [2, 0], "transition_levels": [{"charges": "+2/0", "above_valence_band_eV": 1.53, "below_conduction_band_eV": 5.75}], "further_charges_may_be_stable": true}}}, "formation_energy_from_the_elements_in_mid_gap": {"about": "The guest comes from its element at 0 K, and any atom that it replaces returns to its own, so no compound limits their chemical potentials. The Fermi level is in the middle of HSE06's gap, and each method has its own lowest charge there. The elements have r²SCAN's structures and magnetic orders in each method, but for weak moments and moves worth under 0.05 eV, and any change that r²SCAN found in a larger supercell is added in each. Unless it's noted otherwise, the r²SCAN and rev-vdW-DF2 values are VASP's, shifted by our DFT code's difference from it on single points in r²SCAN. The HSE06 value comes from the same code and supercells as its levels, with no dispersion forces. The rev-vdW-DF2 value comes from single points in VASP on r²SCAN's structures and spins, at each charge within 0.5 eV of the lowest in r²SCAN. HSE06's and rev-vdW-DF2's formation energies haven't been checked against measurements. HSE06's value rests on elemental Sc, and a hybrid is poorly suited to a metal with partly filled d bands.", "r²SCAN": {"program": "VASP, shifted towards our DFT code", "charge": 0, "energy_eV": 2.02}, "HSE06": {"program": "our DFT code", "charge": 0, "energy_eV": 2.17, "by_charge_with_fermi_level_at_valence_band_top_eV": {"+2": 0.84, "0": 2.17}}, "rev-vdW-DF2": {"program": "VASP, shifted towards our DFT code", "charge": 0, "energy_eV": 1.93}, "agreement": {"on_the_sign": "they agree", "spread_eV": 0.24, "spread_as_percent_of_the_mean_size": 12}}, "explaining_quantities": {"about": "These are for the first supercell, and the charges that came out stable, except those whose energy is only an estimate. Each functional relaxes from the last one's structure, and stops once it's predicted to gain under 8 meV more (16 in r²SCAN, after its first step), so distances may be a few hundredths of an Å off its own minimum, or still the last one's. One k-point can split bonds that should be equal, by as much as 6% for a soft centre in a narrow gap, and so a splitting of that size doesn't show a real distortion. A guest's move off its site may be false too. Orbitals are Kohn–Sham ones at the supercell's one k-point, which misses the band edges, and count from that functional's own valence-band top with no correction for the cell's charge, so they aren't transition levels. The nearest atoms needn't all be bonded.", "host_band_edges_on_r²SCAN's_structure_with_the_mean_potentials_aligned": {"r²SCAN": {"valence_band_top_eV": 0.0, "conduction_band_bottom_eV": 4.45}, "HSE06": {"valence_band_top_eV": -0.68, "conduction_band_bottom_eV": 5.02}}, "host_static_permittivity_in_r²SCAN_principal_values": [15.6, 15.6, 15.6], "r²SCAN": {"moments_and_shares": "within VASP's atomic spheres", "nearest_atoms_of_the_replaced_atom_Å": {"O": [2.12, 2.12, 2.12, 2.12, 2.12, 2.12]}, "by_charge": {"+2": {"nearest_atoms_Å": {"O": [1.94, 1.94, 1.94, 1.96, 2.33]}, "guest_off_its_site_Å": 0.18, "largest_move_of_a_host_atom_Å": 0.73, "the_cell's_moment_μB": 0, "highest_filled_orbital": {"eV": -0.05, "percent_on_the_guest": 0}, "lowest_empty_orbital": {"eV": 3.34, "percent_on_the_guest": 0}}, "+1": {"nearest_atoms_Å": {"O": [1.9, 1.93, 1.95, 1.96, 1.97, 1.99]}, "guest_off_its_site_Å": 0.09, "largest_move_of_a_host_atom_Å": 0.31, "percent_of_the_trapped_carrier_on_the_guest": 0}, "0": {"no_atom_moved_in_this_functional": true, "nearest_atoms_Å": {"O": [1.97, 1.97, 1.98, 1.98, 1.98, 1.98]}, "guest_off_its_site_Å": 0.01, "largest_move_of_a_host_atom_Å": 0.15, "the_cell's_moment_μB": 0, "highest_filled_orbital": {"eV": -0.04, "percent_on_the_guest": 0}, "lowest_empty_orbital": {"eV": 4.66, "percent_on_the_guest": 0}}}}, "HSE06": {"moments_and_shares": "Hirshfeld's and Voronoi's, in our DFT code", "nearest_atoms_of_the_replaced_atom_Å": {"O": [2.12, 2.12, 2.12, 2.12, 2.12, 2.12]}, "by_charge": {"+2": {"nearest_atoms_Å": {"O": [1.95, 1.95, 1.95, 1.97, 2.37]}, "guest_off_its_site_Å": 0.19, "largest_move_of_a_host_atom_Å": 0.74, "the_cell's_moment_μB": 0, "highest_filled_orbital": {"eV": -0.07, "percent_on_the_guest": 0}, "lowest_empty_orbital": {"eV": 5.14, "percent_on_the_guest": 1}}, "0": {"no_atom_moved_in_this_functional": true, "nearest_atoms_Å": {"O": [1.97, 1.98, 1.98, 1.98, 1.98, 1.98]}, "guest_off_its_site_Å": 0.01, "largest_move_of_a_host_atom_Å": 0.15, "the_cell's_moment_μB": 0, "highest_filled_orbital": {"eV": -0.05, "percent_on_the_guest": 0}, "lowest_empty_orbital": {"eV": 5.93, "percent_on_the_guest": 0}}}}, "DD-RSH-CAM": {"moments_and_shares": "Hirshfeld's and Voronoi's, in our DFT code", "nearest_atoms_of_the_replaced_atom_Å": {"O": [2.12, 2.12, 2.12, 2.12, 2.12, 2.12]}, "by_charge": {"+2": {"nearest_atoms_Å": {"O": [1.85, 1.94, 1.94, 1.95, 1.97, 2.43]}, "guest_off_its_site_Å": 0.2, "largest_move_of_a_host_atom_Å": 0.73, "the_cell's_moment_μB": 0, "highest_filled_orbital": {"eV": -0.06, "percent_on_the_guest": 0}, "lowest_empty_orbital": {"eV": 6.83, "percent_on_the_guest": 1}}, "0": {"nearest_atoms_Å": {"O": [1.98, 1.98, 1.98, 1.98, 1.98, 1.98]}, "guest_off_its_site_Å": 0.0, "largest_move_of_a_host_atom_Å": 0.16, "the_cell's_moment_μB": 0, "highest_filled_orbital": {"eV": -0.06, "percent_on_the_guest": 0}, "lowest_empty_orbital": {"eV": 7.45, "percent_on_the_guest": 1}}}}}, "structure": {"host": {"relaxed_in": "r²SCAN", "relaxed_by": "our DFT code", "cell": {"a": 9.834}, "sites": [["Sc", "8a", 0, 0, 0], ["Sc", "24d", 0.2859, 0, 0.25], ["O", "48e", 0.0955, 0.1415, 0.6312]], "starting_structure": "a measured one from the Crystallography Open Database"}, "defect_in_r²SCAN": {"supercell_vectors_Å": [[0.0, 0.0, -9.834], [0.0, 9.834, 0.0], [9.834, 0.0, 0.0]], "the_16_nearest_atoms_from_the_guest_by_charge_Å": {"+2": [["O", -0.76, 1.27, 1.13], ["O", -1.26, -1.26, 0.77], ["O", 1.35, 0.99, -0.97], ["O", 1.31, -0.9, 1.11], ["O", -1.16, 0.75, -1.39], ["O", 0.58, -1.91, -1.2], ["Sc", -2.01, -0.08, 2.33], ["Sc", -2.35, 2.02, -0.11], ["Sc", 0.11, -2.5, 1.96], ["Sc", 0.07, 2.33, -2.2], ["O", -0.4, -3.07, -1.19], ["Sc", 2.59, -2.23, -0.07], ["Sc", 2.24, 0.01, -2.62], ["Sc", 0.1, 2.37, 2.67], ["Sc", -2.41, -2.78, -0.05], ["Sc", 2.86, -0.07, 2.31]], "+1": [["O", -0.77, 1.28, 1.18], ["O", -1.25, -1.25, 0.78], ["O", 0.73, -1.34, -1.22], ["O", 1.35, 1.09, -0.91], ["O", -1.2, 0.81, -1.35], ["O", 1.29, -0.86, 1.24], ["Sc", -2.02, -0.04, 2.37], ["Sc", -2.38, 2.05, -0.05], ["Sc", 0.08, -2.45, 2.01], ["Sc", 0.02, 2.38, -2.14], ["Sc", 2.53, -2.11, -0.02], ["Sc", 2.2, 0.03, -2.57], ["Sc", 0.07, 2.42, 2.72], ["Sc", -2.39, -2.8, -0.07], ["Sc", -2.74, -0.04, -2.5], ["Sc", 2.84, -0.01, 2.39]], "0": [["O", 1.3, 1.24, -0.83], ["O", -0.83, 1.3, 1.24], ["O", 1.24, -0.83, 1.3], ["O", -1.24, 0.82, -1.3], ["O", 0.82, -1.31, -1.24], ["O", -1.31, -1.24, 0.82], ["Sc", -0.02, 2.42, -2.07], ["Sc", 2.06, 0.02, -2.43], ["Sc", -2.07, -0.03, 2.42], ["Sc", -2.43, 2.06, 0.02], ["Sc", 2.42, -2.07, -0.02], ["Sc", 0.01, -2.43, 2.06], ["Sc", 2.44, 2.78, 0.01], ["Sc", 2.79, 0.01, 2.44], ["Sc", 0.01, 2.44, 2.79], ["Sc", -2.79, -0.01, -2.44]]}}}, "notes": {"on all the methods": ["Charges from +2 to −2 were calculated, in a supercell of 80 atoms whose images lie 9.8 Å apart. There, at one mean-value k-point, away from Γ, VASP relaxed 72 defect structures with PBEsol, and then, with r²SCAN, the best at each charge that the defect held. A relaxation stops, often at its first step in the second functional, once it is predicted to gain under 4 meV more in the first or 8 meV in the second (16 after its first step), and that gain is counted. One that runs out of steps may have up to 50 meV left. The size correction (after Kumagai and Oba) uses a static permittivity of 15.6. Of the structures in PBEsol, 16 began from random distortions on the reported site, at charges of +2 and 0, and twelve of these came to no usable end. Where PBEsol left other forms near the best there, the lowest few were relaxed in r²SCAN too. Next, two in PBEsol began from the best structure of a nearby charge. Last, at +2, nine in PBEsol began with two of the host's O atoms joined, which led to a lower state at a charge of +2. That stage, with its finds carried to nearby charges, lowered the first supercell's own state by 0.27 eV at +2. Each of two sites of Sc had its own search through the charges. The numbers here are for the site Sc1, on which the defect costs least in r²SCAN, to within 0.1 eV, in mid-gap.", "The levels on the other site are only for information, and are from r²SCAN's energies in the first supercell, counted from HSE06's valence-band top. On Sc2 it costs 0.24 eV more in mid-gap, and has (+2/+1) unsettled at 0.51 eV; (+1/0) at 0.93 eV.", "The search didn't go past a charge of +2, at which two O are bonded to each other. Such a state can often take a further hole, so a higher charge may be stable.", "An electron that might trap itself beside it wasn't sought.", "This Al has no valence electron left to give once the defect's charge is 0, so at +2 the further holes are on the host's atoms.", "Only the nearest neighbours are listed, so longer bonds may be left out.", "An element's sites are numbered in the order in which the structure lists them.", "Every value leaves out spin–orbit coupling, which in r²SCAN hardly changes the host's gap.", "The host was relaxed with its symmetry kept. On a coarser k-mesh that both codes took, VASP's gap with the supercell's PAW files differs from our DFT code's in HSE06 by −0.010 eV (−0.2%), and in DD-RSH-CAM by +0.015 eV (+0.2%).", "DD-RSH-CAM's share of exact exchange comes from the electronic permittivity in r²SCAN, and wasn't made self-consistent. Fitted to the screening in the random-phase approximation on r²SCAN's bands, its inverse range is 1.45 Å⁻¹.", "The search can still miss a lower structure. In 91 settled defects of a random sample, twelve further random starting structures at each charge that they held lowered the least energy at some Fermi level by over 0.1 eV in 11, in r²SCAN's first supercell. The median of those falls was 0.4 eV (17% of the gap), and the largest 1.9 eV. Counting unstable charges too, 27 of 424 states fell by over 0.1 eV. This record's values include no such further random structures.", "At a charge of +2, the search's last stage replaced its earlier state, for a gain of under 0.5 eV. That earlier state could still be the lower in a larger supercell or a hybrid.", "To scale any error here, 0.1 eV is 1.8% of this crystal's gap in HSE06. The tests and other runs of ours that the methods' notes cite mostly used earlier builds of the programs."], "on r²SCAN": ["Aligned by the mean electrostatic potential, HSE06's valence-band top lies 0.68 eV below r²SCAN's, and its conduction-band bottom 0.57 eV above r²SCAN's, whose gap is 4.45 eV with the supercell's settings. Unless it is said below, a deep level stays put while those edges move, so its depth changes by that edge's shift.", "With r²SCAN, VASP also relaxed the states that are stable or nearly so in a larger supercell, of 160 atoms whose images lie 13.9 Å apart, and corrected them likewise. That changed their energies by −0.06 eV at +2, −0.02 eV at +1 with the hole trapped and 0.00 eV at 0. The results include those changes, while the structures and the relaxation that follows a capture are the first cell's. Any other charge takes the change of the nearest one that was repeated without a trapped carrier. Counting from the valence-band top, the first cell alone gave (+2/+1) unsettled at 0.22 eV; (+1/0) at 0.65 eV.", "The level (+2/+1) isn't settled, since if the localised hole comes out too deep, it comes out too near the valence band. The crossing (+2/0) doesn't depend on that, and lies 0.46 eV above the valence-band top. At the level (+1/0) the hole is localised on a single O (one with 1 Al and 3 Sc neighbours). Its energy is taken from the orbital that it empties, in the distorted cell with that orbital filled, since r²SCAN would spread it out, and moves with the valence-band top from r²SCAN to HSE06.", "At a charge of 0, it has 6 O at 1.98 Å, where Sc had 6 O at 2.12 Å. At a charge of +1 the defect has the localised hole. 62% of its orbital is on one O, with 20% in all on two more O nearby. The first O's bond to Al, of 1.98 Å, shortens by 0.03 Å, and its 3 bonds to Sc, of 2.10 to 2.17 Å, lengthen by between 0.10 and 0.25 Å. The O moves 0.19 Å relative to those neighbours.", "At a charge of +1 the defect can capture an electron from the conduction-band bottom, which frees 5.03 eV. The atoms then move, by 1.7 amu^½ Å in mass-weighted distance, and give 1.14 eV to phonons, so the emission peaks at 3.89 eV. Of that relaxation, 0.31 eV is the correction for the cell's size, mostly for the ions' polarisation beyond it. The motion and its forces are only those within the cell. By the forces that set off that motion, the phonons' mean energy is 60 meV, and so the Huang–Rhys factor is 19. That makes the band 0.62 eV wide at half its height in the cold, and 0.68 eV at 300 K. The two states' parabolas cross 3.3 eV up, which is the classical barrier to capture without light. Any error in HSE06's gap passes into these energies. Stiff modes rule the phonons' mean energy, so the Huang–Rhys factor is a lower bound. In our tests of an earlier version of this method in GaN, emission peaks were 0.15 to 0.9 eV too low, or 4 to 26% of its gap.", "By this method a hole also traps itself in the perfect crystal, by 0.43 eV, so no more than the rest of its depth binds it to the defect.", "These numbers aren't settled, and are only for information. Counted from the valence-band top, the runs put the level (+2/+1) at 0.26 eV.", "O₂ is taken as no richer than at 1000 K and 1 bar, and all else is at 0 K. With the Fermi level less than 0.14 eV above the valence-band top its energy is below zero, so it would form until it had pushed the Fermi level back.", "The charge +1 is stable by only 0.21 eV, which is within this method's error, so it may not be stable at all. HSE06 often makes so wide a gap too narrow, by a few tenths of an eV or, in the widest, by over 2 eV, so levels may lie further from one edge or both than is given, and one just inside the true gap may be missed. The edges' error also passes into the formation energies of charged states, and of those with a shallow or localised carrier.", "At a charge of +2, some of the holes are in a bond between the host's own O atoms. In r²SCAN the lowest such bond that we found in the perfect crystal, calculated likewise, has its own level (+2/0) 0.39 eV above the valence-band top.", "The chemical potentials rest on energies at 0 K in r²SCAN, by our DFT code, of the elements, the host and any competing phases, each relaxed within its symmetry and searched for lower magnetic states in small cells. Those phases were picked from lists of known and predicted crystals by earlier calculations and learned potentials' estimates, so one may have been missed. Unmeasured cells that seem to be only the host with a little of the guest weren't counted.", "The formation energy depends only on the difference between the two chemical potentials, and other pairs may give the same.", "The potentials depend on a compound of which our lists have no measured structure. If it isn't really so stable, the defect would usually cost less.", "Between the charges +2 and 0 this Al's Bader charge changes by only 0.01 e, so the carriers that make that difference probably lie mostly on the host's atoms."], "on HSE06": ["Our DFT code then relaxed the perfect cell and three of the defect's structures in HSE06, on the same lattice. The perfect cell's atoms moved by up to 0.01 Å, which gained 0.02 eV, and the defect's structures were given the same moves beforehand. The valence-band top and the gap of 5.71 eV are HSE06's by our DFT code for the crystal's own cell, whose atoms were relaxed likewise, but on a k-mesh and with its symmetry kept. That widened the gap by 0.02 eV.", "At each structure's end our DFT code searched for a lower electronic state, with the net spin free. The atoms were held in that search, so it can miss a state that is lower only once they have moved. For the states that count it found none more than 0.03 eV lower.", "With r²SCAN, VASP also relaxed the states that are stable or nearly so in a larger supercell, of 160 atoms whose images lie 13.9 Å apart, and corrected them likewise. That changed their energies by −0.06 eV at +2, −0.02 eV at +1 and 0.00 eV at 0. HSE06 wasn't run in that cell, and its energies at those charges are given the same changes. Any other charge takes the change of the nearest one that was repeated without a trapped carrier. Where its own hole is spread and not trapped, that state takes the change of the one without it.", "As the Fermi level rises through the gap, the defect's charge goes from +2 to 0. (+2/0) lies 0.67 eV above the valence-band top and 5.05 eV below the conduction-band bottom. It takes more than one electron at once (negative U), and there the charge +1 lies 0.29 eV higher. No negative state was found to be stable in the gap.", "Counting from the valence-band top, the study from r²SCAN's energies, in HSE06's gap of 5.69 eV on r²SCAN's structure, has (+2/+1) unsettled at 0.26 eV; (+1/0) at 0.67 eV. That study's energy at a charge of +1 isn't plain r²SCAN's, whose self-interaction tends to spread a carrier. The trapped hole's energy is taken from its orbital, as calculated in the same structure without that carrier.", "At a charge of 0, it has 6 O at 1.98 Å, where Sc had 6 O at 2.12 Å.", "The defect's own relaxation in HSE06 gained 0.06 eV at +2, 0.02 eV at +1 and 0.00 eV at 0. With self-interaction taken out, the study in r²SCAN traps a hole 0.67 eV from the valence-band top, at a charge of +1. Methods can differ by half an eV or more on such a carrier, even on one structure.", "The following capture's numbers are only for information, and aren't settled, since one of its two states isn't counted as stable. At a charge of +2 the defect can capture an electron from the conduction-band bottom, which frees 4.75 eV. The atoms then move, by 4.2 amu^½ Å in mass-weighted distance, and give 4.11 eV to phonons, so the emission peaks at 0.65 eV. Of that relaxation, 0.28 eV is the correction for the cell's size, mostly for the ions' polarisation beyond it. The motion and its forces are only those within the cell. By the forces that set off that motion, the phonons' mean energy is 59 meV, and so the Huang–Rhys factor is 69. That makes the band 1.16 eV wide at half its height in the cold, and 1.28 eV at 300 K. The two states' parabolas cross 0.03 eV up, which is the classical barrier to capture without light. Any error in HSE06's gap passes into these energies. This capture is at the level (+2/+1), 0.96 eV above the valence-band top and 4.75 eV below the conduction-band bottom. That isn't among the levels above, since the state at a charge of +1 misses being stable by 0.29 eV where it comes nearest. In that state, with one unpaired electron and 68% of the atoms' spin on one O, it has 6 O at 1.90 to 2.00 Å, where Sc had 6 O at 2.12 Å.", "In the study in r²SCAN, the last hole at a charge of +2 is bound hardly more deeply, if at all, than one that traps itself in the perfect crystal, which gains 0.43 eV with its self-interaction avoided. So it may belong or pass to the host, and that charge may not be stable. HSE06 often makes so wide a gap too narrow, by a few tenths of an eV or, in the widest, by over 2 eV, so levels may lie further from one edge or both than is given, and one just inside the true gap may be missed.", "At a charge of +2, some of the holes are in a bond between the host's own O atoms. In HSE06 the lowest such bond that we found in the perfect crystal, calculated likewise, has its own level (+2/0) 0.59 eV above the valence-band top. To move two of the defect's holes into one far away would cost 0.16 eV at +2."], "on DD-RSH-CAM": ["Our DFT code then relaxed the perfect cell and three of the defect's structures in DD-RSH-CAM, on the same lattice. The perfect cell's atoms moved by up to 0.02 Å, which gained 0.06 eV, and the defect's structures were given the same moves beforehand. The valence-band top and the gap of 7.28 eV are DD-RSH-CAM's by our DFT code for the crystal's own cell, whose atoms were relaxed likewise, but on a k-mesh and with its symmetry kept. That widened the gap by 0.05 eV. DD-RSH-CAM's share of exact exchange falls from 100% at short range to 24% at long range, which is the inverse of the crystal's electronic permittivity, and is half way between at 0.3 Å.", "At each structure's end our DFT code searched for a lower electronic state, with the net spin free. The atoms were held in that search, so it can miss a state that is lower only once they have moved. For the states that count it found none more than 0.03 eV lower.", "With r²SCAN, VASP also relaxed the states that are stable or nearly so in a larger supercell, of 160 atoms whose images lie 13.9 Å apart, and corrected them likewise. That changed their energies by −0.06 eV at +2, −0.02 eV at +1 and 0.00 eV at 0. DD-RSH-CAM wasn't run in that cell, and its energies at those charges are given the same changes. Any other charge takes the change of the nearest one that was repeated without a trapped carrier. Where its own hole is spread and not trapped, that state takes the change of the one without it.", "As the Fermi level rises through the gap, the defect's charge goes from +2 to 0. (+2/0) lies 1.53 eV above the valence-band top and 5.75 eV below the conduction-band bottom. It takes more than one electron at once (negative U), and there the charge +1 lies 0.15 eV higher. No negative state was found to be stable in the gap.", "Counting from the valence-band top, the study from r²SCAN's energies, in HSE06's gap of 5.7 eV, has (+2/+1) unsettled at 0.26 eV; (+1/0) at 0.67 eV. That puts (+1/0) 5.03 eV below HSE06's conduction-band bottom. That study's energy at a charge of +1 isn't plain r²SCAN's, whose self-interaction tends to spread a carrier. The trapped hole's energy is taken from its orbital, as calculated in the same structure without that carrier.", "At a charge of 0, it has 6 O at 1.98 Å, where Sc had 6 O at 2.12 Å. At a charge of +2, it has 5 O at 1.85 to 1.97 Å, where Sc had 6 O at 2.12 Å (of which 1 O is now 2.43 Å away), and 2 O atoms have moved 0.7 Å off their sites, and two O have formed a bond of 1.45 Å.", "The defect's own relaxation in DD-RSH-CAM gained 0.12 eV at +2, 0.07 eV at +1 and 0.01 eV at 0. With self-interaction taken out, the study in r²SCAN traps a hole 0.67 eV from the valence-band top, at a charge of +1. Methods can differ by half an eV or more on such a carrier, even on one structure.", "The following capture's numbers are only for information, and aren't settled, since one of its two states isn't counted as stable. At a charge of +2 the defect can capture an electron from the conduction-band bottom, which frees 5.60 eV. The atoms then move, by 4.4 amu^½ Å in mass-weighted distance, and give 4.68 eV to phonons, so the emission peaks at 0.92 eV. Of that relaxation, 0.27 eV is the correction for the cell's size, mostly for the ions' polarisation beyond it. The motion and its forces are only those within the cell. By the forces that set off that motion, the phonons' mean energy is 52 meV, and so the Huang–Rhys factor is 90. That makes the band 1.16 eV wide at half its height in the cold, and 1.33 eV at 300 K. The two states' parabolas cross 0.05 eV up, which is the classical barrier to capture without light. Any error in DD-RSH-CAM's gap passes into these energies. This capture is at the level (+2/+1), 1.68 eV above the valence-band top and 5.60 eV below the conduction-band bottom. That isn't among the levels above, since the state at a charge of +1 misses being stable by 0.15 eV where it comes nearest. In that state, with one unpaired electron and 80% of the atoms' spin on one O, it has 6 O at 1.88 to 2.00 Å, where Sc had 6 O at 2.12 Å.", "In the study in r²SCAN, the last hole at a charge of +2 is bound hardly more deeply, if at all, than one that traps itself in the perfect crystal, which gains 0.43 eV with its self-interaction avoided. So it may belong or pass to the host, and that charge may not be stable. In our tests on oxides of Zn, Cd or main-group metals, DD-RSH-CAM's gap was usually wider than the measured one, in nine of them by 0.7 eV on average. So this gap may be too wide, and levels may lie nearer one edge or both than is given.", "At a charge of +2, some of the holes are in a bond between the host's own O atoms. In DD-RSH-CAM the lowest such bond that we found in the perfect crystal, calculated likewise, has its own level (+2/0) 1.42 eV above the valence-band top. To move two of the defect's holes into one far away would cost 0.22 eV at +2."]}, "run_times": ["HSE06 single point, with a search for lower states, in our DFT code, 2 runs (80 atoms): 520 to 1,291 s each on 8 vCPUs (AMD EPYC, Intel Xeon).", "HSE06 relaxation, with a search for lower states, in our DFT code, 4 runs (80 atoms): 392 to 2,093 s each on 8 vCPUs (AMD EPYC, Intel Xeon).", "HSE06 band edges of the host in our DFT code (40 atoms): 44 s on 16 vCPUs (AMD EPYC).", "HSE06 relaxation of the host's own cell in our DFT code (40 atoms): 368 s on 8 vCPUs (Intel Xeon).", "HSE06 band edges of the host in our DFT code (40 atoms): 79 s on 8 vCPUs (AMD EPYC).", "DD-RSH-CAM single point, with a search for lower states, in our DFT code, 2 runs (80 atoms): 839 to 1,201 s each on 8 vCPUs (AMD EPYC, Intel Xeon).", "DD-RSH-CAM relaxation, with a search for lower states, in our DFT code, 4 runs (80 atoms): 539 to 3,781 s each on 8 vCPUs (AMD EPYC, Intel Xeon).", "DD-RSH-CAM band edges of the host in our DFT code, 2 runs (40 atoms): 67 to 193 s each on 16 vCPUs (AMD EPYC, Intel Xeon).", "DD-RSH-CAM relaxation of the host's own cell in our DFT code (40 atoms): 847 s on 8 vCPUs (Intel Xeon).", "HSE06 single point of a reference in our DFT code, 2 runs (1 to 2 atoms): 11 to 34 s each on 8 vCPUs (AMD EPYC).", "r²SCAN single point, with a search for lower states, in our DFT code, 4 runs (80 atoms): 44 to 105 s each on 8 vCPUs (AMD EPYC, Intel Xeon).", "r²SCAN single point of a reference in our DFT code, 2 runs (1 to 2 atoms): 3 to 11 s each on 8 vCPUs (AMD EPYC)."]}